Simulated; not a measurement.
{"material": "amorphous Al₄₀Mg₃₁Si₂₉ oxide", "nominal_atomic_percent": {"Al": 16.06, "Mg": 12.45, "O": 59.84, "Si": 11.65}, "how_its_cells_were_made": "The learned potential PET-MAD-S 1.6 cooled 6 melts of about 100 atoms (starting temperature 3600 to 4200 K) at 80 to 91 K/ps, with its pressure corrected to DFT's, to 45% of their starting temperature, and then to 300 K in a few ps. VASP, in r²SCAN+rVV10 without spin, then relaxed each glass's atoms and volume at 0 K. Springs kept the hot anions from pairing. So fast a quench leaves more disorder than a real glass has, and the composition may really crystallise or unmix.", "cell": "Number 5 of 6. One cell's values scatter about the glass's.", "atoms_in_the_cell": {"Al": 16, "Mg": 12, "O": 58, "Si": 11}, "structure": {"method": "A learned potential's quench, last relaxed in r²SCAN+rVV10 by our DFT code.", "cubic_cell_side_angstrom": 10.547, "positions_angstrom": {"Al": [[5.87, 2.94, 3.69], [3.08, 9.34, 1.89], [10.44, 2.27, 2.95], [1.5, 2.31, 10.32], [7.2, 2.55, 1.46], [6.24, 0.25, 5.37], [4.4, 1.19, 2.1], [4.65, 9.64, 10.13], [8.01, 8.16, 3.97], [9.29, 9.52, 9.79], [6.0, 7.21, 7.68], [0.52, 4.76, 3.46], [4.24, 5.1, 5.74], [9.43, 1.67, 0.41], [10.24, 9.82, 2.2], [2.72, 2.69, 4.39]], "Mg": [[7.15, 4.25, 9.18], [2.77, 5.35, 0.64], [9.2, 6.95, 1.36], [9.95, 5.49, 6.19], [1.84, 7.33, 5.36], [7.92, 0.73, 3.33], [8.56, 2.93, 5.64], [6.14, 5.72, 2.28], [0.66, 7.09, 8.87], [0.4, 0.16, 5.4], [2.32, 3.85, 7.48], [6.8, 1.44, 8.79]], "O": [[0.28, 4.11, 7.54], [3.68, 5.36, 7.42], [4.9, 0.66, 9.28], [2.16, 1.22, 5.23], [6.59, 3.88, 2.34], [4.27, 5.74, 1.94], [10.17, 0.44, 3.52], [8.29, 3.18, 7.88], [0.46, 1.95, 1.24], [9.54, 1.31, 6.31], [5.55, 3.08, 9.14], [5.68, 4.45, 4.7], [5.99, 8.55, 10.1], [9.18, 8.44, 2.65], [10.38, 2.18, 9.39], [6.97, 6.65, 3.86], [3.18, 3.68, 5.72], [7.34, 8.24, 7.31], [7.06, 0.46, 6.93], [9.93, 4.93, 1.94], [9.34, 4.44, 9.85], [1.26, 9.46, 1.43], [7.24, 9.72, 4.34], [0.12, 6.51, 0.12], [1.92, 9.3, 5.1], [2.61, 6.34, 9.55], [0.42, 9.04, 9.43], [4.53, 10.15, 1.26], [3.47, 6.22, 4.61], [4.54, 10.43, 5.32], [1.9, 7.29, 7.3], [0.64, 5.87, 4.81], [1.49, 3.19, 3.28], [3.21, 7.96, 2.85], [7.27, 6.55, 1.03], [1.84, 5.7, 2.46], [9.82, 3.41, 4.2], [9.55, 9.46, 6.79], [8.53, 8.03, 10.07], [9.68, 6.86, 7.63], [6.9, 1.88, 4.74], [7.75, 2.27, 10.4], [8.74, 2.06, 2.12], [5.81, 6.22, 6.25], [9.38, 10.43, 0.73], [8.59, 0.22, 8.79], [6.68, 6.23, 9.05], [3.02, 8.88, 10.37], [1.31, 4.11, 0.11], [3.12, 0.13, 3.1], [3.93, 2.25, 0.7], [4.21, 2.41, 3.48], [6.2, 1.36, 2.31], [8.1, 4.89, 5.72], [1.91, 0.62, 10.01], [4.42, 7.82, 8.05], [2.86, 2.72, 9.01], [8.92, 7.52, 5.28]], "Si": [[8.84, 7.95, 6.82], [8.67, 0.26, 7.16], [3.03, 10.44, 4.75], [10.5, 4.94, 0.41], [6.82, 5.59, 5.12], [4.28, 2.19, 9.65], [7.05, 7.37, 10.21], [3.19, 6.76, 8.12], [9.75, 3.44, 8.55], [3.22, 6.38, 3.0], [1.61, 9.67, 10.33]]}}, "density": {"method": "The volume that VASP's r²SCAN+rVV10 gave after the learned potential's quench.", "known_error": "It was 4% from the measured density (root mean square) in 45 oxide glasses and dense films.", "g_per_cm3": 2.77}, "thermal_conductivity": {"method": "Calculated by the harmonic theory of Allen and Feldman, in r²SCAN+rVV10 without spin, by our plane-wave PAW DFT code. That relaxed the cell's atoms again at its volume, to 0.003 eV/Å, and found its force constants by perturbation theory, at 500 eV and Γ. They were interpolated to 4×4×4 wavevectors, with the long-ranged forces of the Born charges. A mode's diffusivity sums its couplings to the others by the heat flux, and we gave that sum's delta function a Gaussian's standard deviation of 1.5 meV, which is four spacings of the lower half of the modes. The modes have Bose–Einstein statistics, and the structure is frozen at every temperature. Anharmonicity, the long free paths of sound waves, any electrons' heat and a film's interfaces are left out.", "known_error": "It usually reads low, and it failed its check on films. For about 55 bulk oxide glasses at room temperature, it gave a median 0.8 of the measured value, and 0.65 to 1.1 for eight in ten. About a quarter of those were measured as diffusivities, which we multiplied by our own heat capacities. For 19 oxide and nitride films the median was 0.8 too, but that range was 0.5 to 1.6, and it predicted the changes between one laboratory's films no better than assuming none. In–Zn and In–Ga–Zn oxides read 0.45 to 0.75, and no oxide of Hf or Zr could be checked. Other temperatures are nearly unchecked, and the cold values can be much lower still, as Si₃N₄'s was at 100 K.", "at_300_k_w_per_m_k": 1.14, "along_x_y_and_z_at_300_k_w_per_m_k": [1.2, 1.14, 1.07], "by_temperature_w_per_m_k": {"100 K": 0.507, "150 K": 0.754, "200 K": 0.928, "250 K": 1.05, "300 K": 1.14, "400 K": 1.25, "500 K": 1.32, "600 K": 1.36}}, "dielectric_response": {"method": "Perturbation theory in r²SCAN+rVV10 by our DFT code, on a shifted 2×2×2 mesh, with the ions' part from the harmonic modes at Γ. One soft mode can dominate that part in a cell.", "known_error": "These weren't themselves checked against measurements. In 356 oxide cells both constants were a median 2% above those of a method in VASP, whose static constant erred by about 25% against measured oxides. That one was 1.6 to 1.8 times too high for five of nine films with much La or Zr, and only 0.4 to 0.6 of the four highest measured constants, those of Nb₂O₅, SrTa₂O₆, LaLuO₃ and a bismuth borate.", "electronic_dielectric_constant": 2.56, "static_dielectric_constant": 6.58, "mean_born_charges_e": {"Al": 2.68, "Mg": 2.03, "O": -1.72, "Si": 2.97}}, "run_times": ["r²SCAN+rVV10 relaxation, perturbation theory with a field and Allen–Feldman sums in our DFT code (97 atoms): 325 s on 16 vCPUs (AMD EPYC)."]}